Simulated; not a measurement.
{"formula": "HfTi2N", "space_group": "Cmmm", "property": "phonon-limited electrical resistivity", "method": {"name": "Harmonic phonons and their coupling to the electrons by linear response in r²SCAN, without spin–orbit coupling, and then the Boltzmann equation, whose result our own script scales to the converged plasma energy", "program": "dft", "known_error": "In our tests it gave 0.35 to 1.6 times the measured resistivities of 37 compounds, and typically 0.85 times."}, "notes": ["Hf and Ti are ordered here on sites with like surroundings, over which a real sample may mix them at random. The resistivity is the ordered model's. Scattering by disorder is left out, and can far outweigh the phonons', so the disordered alloy's may be many times higher.", "The mesh of phonons stands for a supercell 12 Å wide. The electrons' smearing of 0.4 eV, with which the phonons were calculated, can hide a weak charge-density wave. For the sums over the Fermi surface, the phonons and their coupling were interpolated onto a much denser mesh.", "The resistivity that is given without an axis is the inverse of the conductivity's mean over directions, the mean free path is a mean too, and the plasma energy a root mean square.", "In our tests on 20 superconductors, λ in r²SCAN was typically 1.5 times the value inferred from experiment."], "caution": "Some of these results are doubtful; see the notes after them.", "values": {"resistivity_300K_microohm_cm": 21, "resistivity_by_axis_300K_microohm_cm": {"a": 30, "b": 19, "c": 18}, "resistivity_rise_300K_percent_per_K": 0.42, "resistivity_77K_microohm_cm": 2.3, "resistivity_of_8nm_wire_along_best_of_three_axes_300K_microohm_cm": 34, "current_weighted_mean_free_path_300K_nm": 9.0, "drude_lifetime_300K_fs": 18, "electronic_thermal_conductivity_by_wiedemann_franz_300K_W_per_m_K": 35, "plasma_energy_eV": 3.6, "plasma_energy_by_axis_eV": {"a": 3.0, "b": 3.7, "c": 4.1}, "root_mean_square_fermi_speed_1e6_m_per_s": 0.44, "states_of_both_spins_at_fermi_level_per_eV_per_atom": 0.39, "electron_phonon_coupling_lambda": 0.24, "transport_electron_phonon_coupling": 0.29, "phonon_energy_below_which_half_of_the_transport_coupling_lies_meV": 25, "phonon_energy_below_which_half_of_the_resistivity_at_77K_lies_meV": 17}, "structure": {"cell": {"a": 4.6, "b": 8.459, "c": 3.047}, "sites": [["Hf", "2a", 0, 0, 0], ["Ti", "4j", 0, 0.3385, 0.5], ["N", "2b", 0.5, 0, 0]], "relaxed_in": "r²SCAN", "starting_structure": "a calculated one, made by putting other elements into a structure from the Materials Project or the Crystallography Open Database and relaxing it with the learned potential PET-OMat"}, "ground_state": {"method": "r²SCAN", "program": "dft", "energy_above_hull_meV_per_atom": 0, "magnetic_order": "none"}, "notes_on_the_results": {"notes": ["In μΩ cm, the resistivity is 1207 times the transport coupling, λ_tr, over the square of the plasma energy in eV, times 0.86 for how fully 300 K excites the phonons, and times 0.91 for the rest: the current favours the states that scatter least, and the bands change within kT of the Fermi level. The rise with temperature and the value at 77 K are by Ziman's formula, which at 77 K lay 10 to 80% above the full Boltzmann equation in our tests.", "The wire is a square one along c, the best of three directions at right angles, whose walls scatter every electron diffusely. Wires in other directions may differ: in our two tests on cubic metals, they gave up to 7% more in NiAl, and about twice as much in ReO₃.", "The mean free path isn't scaled to the converged plasma energy, and its convergence with the mesh for the Fermi surface wasn't checked. With an eighth of the points on the mesh for the Fermi surface, the resistivity comes out within 1%, and the wire's differs by under 1%. The full mesh's density of states is within 3% of the converged one. The phonons' own mesh wasn't refined. At q = (0.5, 0.5, 0) and q = (0.5, 0.5, 0.5) in the reciprocal axes of the cell that is given, where a distortion would double the primitive cell, the phonons are merely interpolated, so an instability there could be missed."]}, "run_times": {"this_property": ["r²SCAN single point (4 atoms, 150 k-points): 6 s on 4 vCPUs (AMD EPYC).", "r²SCAN relaxation, 2 runs (4 atoms, 4 steps): 12 s (648 k-points) and 23 s (3,672 k-points) on 4 vCPUs.", "r²SCAN DFPT electron–phonon coupling with its ground state, Boltzmann resistivity and Eliashberg equations (4 atoms, 864 k-points, 32-point q-mesh, 16,384-point fine k- and q-mesh): 13 min on 60 vCPUs (Intel Xeon).", "Together these used 13 vCPU-hours."]}}